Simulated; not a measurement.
{"formula": "ZnCo3(P2O7)2", "space_group": "P2_1/c", "property": "Bader charges", "method": {"name": "r²SCAN+U (U = 2.3 eV on Co), with Bader's analysis of the density", "program": "our DFT code", "known_error": "In our tests on over 100 crystals, our DFT code's and VASP's mean charges of an element differed by 0.01 e in the median, and by about 0.3 e at most, in perchlorates, where our DFT code's match a calculation with all the electrons."}, "notes": ["Sites are numbered by element in the order of the structure's list, and are given only where an element's atoms differ by 0.05 e or more.", "A Bader charge is not an oxidation state: in a salt it's usually smaller, and in an alloy it also counts how the atoms share the space.", "Our own script averages the atoms' charges, and gives any maximum of the density on a bond between two like atoms of a non-metal or metalloid to those atoms.", "The remaining notes are on the crystal's structure and ground state.", "In our tests on oxides, the gap in r²SCAN with a U missed measured ones by 0.5 eV on average, and was about as often too wide as too narrow.", "r²SCAN+U can choose the wrong magnetic order, or give one to a crystal that really has none."], "structure": {"cell": {"a": 7.283, "b": 7.283, "c": 9.687, "beta": 114.02}, "sites": [["Zn", "2a", 0, 0, 0], ["Co", "2b", 0.5, 0, 0], ["Co", "4e", 0.3159, 0.1269, 0.4771], ["P", "4e", 0.0865, 0.0995, 0.6954], ["P", "4e", 0.3618, 0.7011, 0.184], ["O", "4e", 0.1229, 0.2483, 0.5988], ["O", "4e", 0.1272, 0.5599, 0.8316], ["O", "4e", 0.1596, 0.5906, 0.1515], ["O", "4e", 0.2176, 0.1265, 0.8657], ["O", "4e", 0.2955, 0.618, 0.5988], ["O", "4e", 0.4768, 0.5848, 0.116], ["O", "4e", 0.4681, 0.7122, 0.3555]], "relaxed_in": "r²SCAN+U (U = 2.3 eV on Co)", "starting_structure": "a calculated one from the Materials Project"}, "values": {"mean_charges_e": {"Zn": 1.48, "Co": 1.49, "P": 3.88, "O": -1.53}, "charges_of_unlike_sites_e": {"O1": -1.51, "O2": -1.53, "O3": -1.63, "O4": -1.53, "O5": -1.5, "O6": -1.52, "O7": -1.51}, "mean_basin_volumes_Å3": {"Zn": 10.5, "Co": 9.3, "P": 2.8, "O": 13.2}}, "ground_state": {"method": "r²SCAN+U", "program": "our DFT code", "energy_above_hull_meV_per_atom": 51, "magnetic_order": "antiferromagnetic"}, "run_times": {"this_property": ["Our DFT code, r²SCAN+U single point with Bader charges (44 atoms, 90 k-points, spin-polarised): 1.9 min on 16 vCPUs (AMD EPYC)."]}}